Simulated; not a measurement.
{"formula": "La2Sc4Si3O2", "space_group": "I4/mmm", "property": "magnetic moments under pressure", "method": {"name": "r²SCAN, from cells of slightly less and more volume with the shape and atoms relaxed, at 0 K", "program": "dft", "known_error": "In our tests of r²SCAN on three strongly magnetic metals, the net moment's fall with pressure was within 12% of the measured one in two of them, but three times too small in YFe₂, and in 29 crystals whose d ln m/d ln V was 1 or more, another meta-GGA found no magnetic order in half, and typically differed by a factor of two in the rest."}, "notes": ["The remaining notes are on the crystal's structure and ground state.", "r²SCAN can give a metal moments that are too large, or that the real one lacks, and can choose the wrong order."], "values": {"log_moment_slope_with_log_volume": 0.55, "hydrostatic_bulk_modulus_GPa": 89.4}, "structure": {"cell": {"a": 4.307, "c": 23.643}, "sites": [["La", "4e", 0, 0, 0.3049], ["Sc", "8g", 0, 0.5, 0.0761], ["Si", "2a", 0, 0, 0], ["Si", "4e", 0, 0, 0.1608], ["O", "4e", 0, 0, 0.4164]], "relaxed_in": "r²SCAN", "starting_structure": "a calculated one from the Alexandria database"}, "ground_state": {"method": "r²SCAN", "program": "dft", "energy_above_hull_meV_per_atom": 37, "magnetic_order": "ferromagnetic", "kind_of_order_is_decided_in_this_method": false}, "notes_on_the_results": {"notes": ["With 2% less and more volume (steps of 0.02 in ln V), and the shape and atoms relaxed, in the same magnetic order, the pressure changes by +1.87 and −1.71 GPa, which is a bulk modulus of 89.4 GPa. Each 1% of volume changes a by 0.27% and c by 0.46%.", "The integral of the spin density's size, which is 0.15 μB per atom, changes by −1.09% when squeezed and by +1.11% when stretched, so d ln m/d ln V is 0.55. The net moment changes by −0.004 and +0.005 μB per formula unit."]}, "run_times": {"this_property": ["r²SCAN relaxation in a fixed cell, 5 runs (11 atoms, 512 k-points, spin-polarised): from 12 s (2 steps) to 32 s (4 steps) on 16 vCPUs (AMD EPYC), summing to 1.8 min."]}}